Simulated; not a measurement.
{"formula": "CaSn", "space_group": "I4/mmm", "property": "orbital make-up of the electronic states", "method": {"name": "r²SCAN, with Löwdin's projections of the states", "program": "our DFT code", "known_error": "In our tests on 61 crystals, our DFT code and VASP agreed within 0.05 eV on a centre and 1 point on a share nine times in ten, but another choice of orbitals often changes a share by 10 to 60% of itself, and typically moves a centre by 0.1 eV, or by 0.3 for an early metal's d and 0.7 for a metal's p."}, "notes": ["Our DFT code projects the states on free atoms' orbitals, made orthogonal by Löwdin's method, and our own script averages over energy, so counts and shares are approximate.", "A shell's centre is the mean energy of the middle 80% of its filled states, over all its element's atoms, and its marks are the means around their 10% and 90% points. Its count includes its share of the bonds, so a formally empty shell has one too.", "Energies are from the Fermi level, and states are counted down to −17 eV. A shell may have gaps between its marks, so its centre is a mean and needn't be a level. Weight in a distant band can pull a mark far out, and the centre too.", "Densities of states are of both spins, and are converged to about 5%, except beside narrow peaks and in dips. Those at the Fermi level are averaged over about 0.1 eV, so beside a steep edge they take in its tail.", "The rest of the states lies in shells that aren't named, such as most elements' outer s, or in no orbital, as between the atoms. Most metals' empty p shells aren't projected on, so their neighbours' counts and shares take in part of that weight.", "The empty d shell of Ca is projected on for the shares, and not for the counts.", "The d shell of Ca is wide enough to take in part of the neighbours' states, so its weight at the Fermi level can be too high.", "These states are calculated without spin–orbit coupling, which would split Sn 5p."], "values": {"filled_shells": {"Sn 5s": {"electrons_per_atom": 1.7, "centre_eV": -7.26, "lower_mark_eV": -9.1, "upper_mark_eV": -3.6}, "Sn 5p": {"electrons_per_atom": 3.5, "centre_eV": -2.18, "lower_mark_eV": -4.9, "upper_mark_eV": -0.6}}, "states_at_the_fermi_level_per_eV_per_atom": 0.34, "mean_states_per_eV_per_atom_in_ranges_from_the_fermi_level": {"−1.5 to 0 eV": 0.42, "−0.3 to 0 eV": 0.32, "0 to 0.3 eV": 0.33, "0 to 1.5 eV": 0.46}, "shares_at_the_fermi_level_percent": {"Sn 5p": 57, "Ca 3d": 32, "Sn 5s": 6, "the rest": 6}, "states_at_the_fermi_level_per_eV_per_atom_of_its_element": {"Ca 3d": 0.22, "Sn 5s": 0.042, "Sn 5p": 0.39}}, "structure": {"cell": {"a": 7.077, "c": 8.932}, "sites": [["Ca", "4d", 0, 0.5, 0.25], ["Ca", "4e", 0, 0, 0.2083], ["Sn", "8h", 0.2808, 0.2808, 0]], "relaxed_in": "r²SCAN", "starting_structure": "a calculated one from the Alexandria database"}, "ground_state": {"method": "r²SCAN", "program": "our DFT code", "energy_above_hull_meV_per_atom": 43, "magnetic_order": "none"}, "notes_on_the_results": {"notes": ["Within 1.5 eV of the Fermi level the density of states, per eV and atom and averaged over about 0.1 eV, is highest (0.75) at the upper end of that range. Within 1.5 eV of the Fermi level it is lowest (0.29) at −0.10 eV.", "The remaining notes are on the crystal's structure and ground state.", "The crystal lies 43 meV per atom above another structure of this formula, one from the Materials Project in space group Cmcm."]}, "run_times": {"this_property": ["Our DFT code, r²SCAN single point with density of states, 2 runs (8 atoms, 7×7×7 k-mesh, 13×13×13 k-mesh for the density of states): 8 to 9 s each on 16 vCPUs (AMD EPYC).", "Of these, the runs added for the analysis of the shells (methods run: r²SCAN) used 2.1 vCPU-minutes.", "Of these, the runs added for the analysis of the Fermi level (methods run: r²SCAN) used 2.4 vCPU-minutes.", "A calculation may also rest on runs that weren't added for it."]}}